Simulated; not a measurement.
{"formula": "RhUS3", "space_group": "Pnma", "property": "altermagnetism and spin splitting", "method": {"name": "r²SCAN", "program": "dft", "known_error": "Its classing of a given order agreed with a second analysis for all 137 antiferromagnets in our tests, so it is as sure as the calculated order and structure."}, "notes": ["The values leave out spin–orbit coupling.", "The remaining notes are on the crystal's structure and ground state.", "A partly filled 5f shell has several states in r²SCAN, and a calculation can end in one that is up to 0.1 eV per atom above the lowest, with another gap and another ranking of the magnetic orders.", "The moments on uranium are the spins alone, without the orbital moment, which opposes the spin and is usually as large or larger. The real moments on uranium, and their order, may be quite different, or they may vanish.", "r²SCAN puts the filled 5f levels of uranium too high and the empty ones too low, which can close a gap.", "r²SCAN can give a metal moments that are too large, or that the real one lacks, and can choose the wrong order."], "caution": "The crystal's structure or ground state is in some doubt; see the notes after the results.", "structure": {"cell": {"a": 7.132, "b": 8.635, "c": 6.064}, "sites": [["Rh", "4a", 0, 0, 0], ["U", "4c", 0.1166, 0.25, 0.4355], ["S", "4c", 0.4496, 0.25, 0.6477], ["S", "8d", 0.1813, 0.553, 0.6597]], "relaxed_in": "r²SCAN", "starting_structure": "a measured one from the Crystallography Open Database"}, "values": {"is_altermagnet": false, "largest_spin_moment_within_a_sphere_μB": 1.97, "best_other_order_less_best_altermagnet_meV_per_magnetic_atom": -15}, "ground_state": {"method": "r²SCAN", "program": "dft", "energy_above_hull_meV_per_atom": 25, "magnetic_order": "antiferromagnetic", "kind_of_order_is_decided_in_this_method": false}, "notes_on_the_results": {"notes": ["In the calculated order, spins are parallel out to 4.22 Å, and opposed in half of the U–U pairs at 4.69 Å and in all at 5.22 Å. The real crystal's pattern can be another.", "It isn't an altermagnet, since a translation takes one spin's atoms to the other's, which makes the two spins' bands the same at every k-point. Of the orders that were searched, the best altermagnet lies 15 meV per U higher. That compares the best order of each sort on the structure and k-points of the search's rougher runs, and so leaves out what each gains by relaxing.", "The remaining notes are on the crystal's structure and ground state.", "The magnetic order is undecided, since the lowest states are too close to rank with confidence."]}}